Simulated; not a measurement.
{"formula": "Ca2YGa8", "space_group": "Immm", "property": "plasma frequency and Fermi velocity", "method": {"name": "r²SCAN", "program": "The DFT code and BoltzTraP2 26.3.1", "known_error": "In our tests on 28 metals, its plasma frequencies missed the measured ones by 13% in the median and were mostly too high, most of all in the magnets Fe and FeSn, at 1.7 and 2.6 times the measured."}, "notes": ["BoltzTraP2 interpolated the bands from 3338 irreducible k-points. The sums over the Fermi surface are at 300 K, without spin–orbit coupling. The plasma frequency is Drude's, unscreened. All electrons are taken to have one mean free path λ, which isn't calculated. Correlations that make electrons heavier are left out."], "values": {"plasma_frequency_eV": 4.3, "rms_fermi_velocity_1e5_m_per_s": 7.33, "resistivity_times_mean_free_path_1e-16_ohm_m2": 21.0, "lowest_plasma_frequency_eV": 1.97, "highest_plasma_frequency_eV": 5.12, "resistivity_times_mean_free_path_along_best_axis_1e-16_ohm_m2": 14.6, "resistivity_times_mean_free_path_along_worst_axis_1e-16_ohm_m2": 85.0}, "structure": {"cell": {"a": 4.236, "b": 4.249, "c": 25.322}, "sites": [["Ca", "4i", 0, 0, 0.1436], ["Y", "2b", 0, 0.5, 0.5], ["Ga", "4i", 0, 0, 0.3093], ["Ga", "4i", 0, 0, 0.4062], ["Ga", "4j", 0.5, 0, 0.2501], ["Ga", "4j", 0.5, 0, 0.4526]], "relaxed_in": "r²SCAN", "starting_structure": "a calculated one, made by putting other elements into a structure from the Materials Project or the Crystallography Open Database and relaxing it with the learned potential PET-OMat"}, "ground_state": {"method": "r²SCAN", "program": "dft", "energy_above_hull_meV_per_atom": 4, "magnetic_order": "none"}, "notes_on_the_results": {"notes": ["The plasma frequency is 5.12 eV along a, 5.04 along b and 1.97 along c, with a root mean square of 4.30. On their own k-mesh, these sums have 0.27 states per eV and atom at the Fermi level.", "The resistivity times λ is 14.6 × 10⁻¹⁶ Ω m² along b, 15.9 along a and 85.0 along c, with a harmonic mean of 21.0."]}, "run_times": {"this_property": ["r²SCAN single point with band energies, 10 runs (11 atoms, 200 k-points): from 6 s (bands at 75 k-points) to 41 s (bands at 1,669 k-points) on 16 vCPUs (AMD EPYC), summing to 3.7 min.", "BoltzTraP2, band interpolation and Boltzmann transport, 4 runs (11 atoms): from 6 s (4 bands, 75 irreducible k-points) to 14 s (5 bands, 1,149 irreducible k-points) on 4 vCPUs (AMD EPYC), summing to 32 s.", "BoltzTraP2, band interpolation and Boltzmann transport (11 atoms, 5 bands, 3,338 irreducible k-points): 40 s on 32 vCPUs (AMD EPYC).", "Together these used 82 vCPU-minutes."]}}